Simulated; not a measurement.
{"property": "adsorption energy", "adsorbate": "MoO2Cl2", "adsorbate_name": "dichlorodioxomolybdenum", "adsorbate_formula": "Cl2MoO2", "surface": "bare bixbyite Y₂O₃(111)", "series": ["Adsorption of compounds of Mo on bare bixbyite Y₂O₃(111), changing the ligands", "Adsorption of MoO2Cl2 on bare oxides, changing the oxide", "Adsorption of MoO2Cl2 on bixbyite Y₂O₃(111), changing how the surface is ended"], "definition": "The energy of the slab with one adsorbate, less those of the relaxed clean slab and the free adsorbate, so that a negative one means binding. It has no zero-point, thermal or spin–orbit term.", "method": "Plane-wave PAW DFT, with a dipole correction and Gaussian smearing of 0.01 eV, extrapolated to none. r²SCAN+rVV10 relaxed the slabs at a cutoff of 570 eV with the Γ point. rev-vdW-DF2, RPBE-D3, HSE06-D3 and ωB97M-V are self-consistent single points on those structures, at 510 eV (570 for ωB97M-V). D3 is the dftd3 library's, with zero damping for RPBE and Becke–Johnson damping for HSE06. The free adsorbate is in a box, at Γ. The DFT code's cutoffs are the middle of a smooth edge, and its single points have its search for lower electronic states. The slab's runs have no spin, and that with the adsorbate was tested for a magnetic state.", "slab": "The slab was cut from the bulk crystal, with 3 trilayers, of which the lowest is held. Its back is bare and relaxed. Its cell has 72 O and 48 Y, and one adsorbate on one side, which is 0.52 per nm².", "search": "The learned potential PET-MAD with D3 and another learned potential proposed poses from 208 starts and 48 further moves. DFT took a few steps in 13 trials, and went on to relax 5. The search was for the whole molecule, and didn't look for its reactions, whose products may lie much lower. Starts were put in contact, so a barrier may lie between the gas and a structure here.", "known_errors": "Against 25 measured energies of small molecules on bare MgO, TiO₂ and ZnO, r²SCAN+rVV10 passed our check. It missed them by 0.12 eV on average (20% of their mean), always binding too strongly, and changes between like cases by 0.08 eV (23%). The other methods' errors in the energies were 9% in rev-vdW-DF2, 17% in RPBE-D3, 24% in HSE06-D3 and 19% in ωB97M-V. None of those adsorbates had Cl or Mo, so this case counts as unchecked. In 76 adsorptions of molecules on silicon and, less often, its oxide and nitride, mostly weak ones, the mean differences from our values corrected to CCSD(T) were 8% (0.05 eV) for r²SCAN+rVV10, 10% for rev-vdW-DF2, 12% for ωB97M-V, 15% for RPBE-D3 and 17% for HSE06-D3. In 70 random cases, two searches that were at least as thorough as this one differed by over 0.05 eV in five (by up to 1.2 eV, or about 50%), and in a sixth only one of them found a minimum with the molecule whole. So a lower structure is missed in a few per cent or more. In 25 cases, 1.3 to 2 times the area moved the energy by 0.02 eV on average (1%), and 0.19 at most. In 27 cases on nine crystalline faces, a slab half as thick again moved it by 0.01 eV on average (1%) and 0.08 at most, but on rutile TiO₂(110) the thickness moved it by up to 0.3 eV (12%).", "doubts": ["Some of these results are doubtful; see the notes after them."], "adsorption_energy_eV": {"r²SCAN+rVV10": -3.36, "rev-vdW-DF2": -2.95, "RPBE-D3": -2.88, "HSE06-D3": -3.5, "ωB97M-V": -3.38}, "agreement": "The 5 functionals agree on the sign. They span 0.62 eV, or 18% of r²SCAN+rVV10's value.", "lower_product_from_another_start": {"about": "So in r²SCAN+rVV10 the whole adsorbate is at best metastable. The barrier to this wasn't calculated and may be high, and other products may lie lower.", "binding": "It is split into ClMoO2 (bonded to the surface's O and Y) and Cl (bonded to the surface's Y). Within the adsorbate 1 Mo–Cl bond opened.", "energy_from_the_same_zero_eV": {"r²SCAN+rVV10": -4.35, "rev-vdW-DF2": -3.81, "RPBE-D3": -3.57, "HSE06-D3": -4.48, "ωB97M-V": -4.42}}, "in_r²SCAN+rVV10": {"geometry": {"about": "A bond here is a distance within 0.4 Å of the sum of two covalent radii, or 0.3 Å with H.", "binding": "Its Mo is bonded to 1 O of the surface; 1 of its O is bonded to 1 Y of the surface; 2 of its Cl are each bonded to 1 Y of the surface.", "bonds_to_the_surface": {"adsorbate Mo (which had bonds to 2 Cl and 2 O) to surface O (which had bonds to 3 Y)": {"ang": [1.84], "bond_index_ICOBI": [1.05]}, "adsorbate O (which had bonds to 1 Mo) to surface Y (which had bonds to 5 O)": {"ang": [2.38], "bond_index_ICOBI": [0.31]}, "adsorbate Cl (which had bonds to 1 Mo) to surface Y (which had bonds to 5 O)": {"ang": [2.77, 3.08], "bond_index_ICOBI": [0.37, 0.21]}}, "height_of_its_lowest_O_over_the_outermost_O_ang": 1.17, "its_most_changed_bonds_free_and_adsorbed_ang": {"Mo–Cl": [[2.249, 2.671], [2.249, 2.422]], "Mo–O": [[1.675, 1.745], [1.675, 1.673]]}, "largest_move_in_the_slab_but_for_H_ang": {"O": 0.54}, "shortest_distance_to_its_periodic_images_ang": 10.9}, "parts_of_the_energy_eV": {"straining_the_slab": 1.95, "straining_the_adsorbate": 2.97, "joining_the_two_in_those_shapes": -8.28}, "rVV10's_term_within_the_whole_eV": -0.44, "bader_charges_e": {"net_on_the_adsorbate's_atoms": -0.52, "at_its_closest_bonds_before_and_after": {"adsorbate Mo (which had bonds to 2 Cl and 2 O)": [2.46, 2.56], "surface O (which had bonds to 3 Y)": [-1.46, -1.19], "adsorbate O (which had bonds to 1 Mo)": [-0.75, -0.96], "adsorbate Cl (which had bonds to 1 Mo)": [-0.48, -0.73]}}, "dipole_of_the_free_adsorbate_debye": 1.22, "shift_of_the_vacuum_level_on_adsorption_eV": 0.69, "vibrations": {"about": "Harmonic and unscaled. The slab is fixed but for atoms bonded to the adsorbate (unless 6.5 or more times as heavy as their partner), so some modes are partly the slab's. The zero-point change is with all of it fixed. The adsorbed list has only modes with over 12% of their kinetic energy on the adsorbate, so it may lack the Mo–O stretching against the surface, in which mostly the slab's lighter atom moves. Modes against the surface are rough, and those under 100 cm⁻¹ aren't listed.", "free_per_cm": [1036, 1007, 458, 440, 344, 240, 207, 177, 117], "adsorbed_per_cm": [1026, 878, 723, 420, 395, 347, 309, 288, 271, 249, 217, 212, 205, 203, 199, 175, 168, 160, 127, 113, 106], "change_of_zero_point_energy_on_adsorption_eV": 0.03}, "other_relaxed_structures": [{"binding": "Its Mo is bonded to 1 O of the surface; 1 of its O is bonded to 1 Y of the surface; 2 of its Cl are each bonded to 1 Y of the surface. Within the slab 1 Y–O bond opened.", "closest_bonds": ["adsorbate Mo (which had bonds to 2 Cl and 2 O) to surface O (which had bonds to 3 Y), 1.85 Å", "adsorbate O (which had bonds to 1 Mo) to surface Y (which had bonds to 5 O), 2.35 Å"], "energy_from_the_same_zero_eV": -3.26}], "structure": {"about": "In Å, from the slab's nearest atom, with z along the outward normal.", "cell_ang": [[14.966, 0.0, 0.0], [-7.483, 12.961, 0.0], [0.0, 0.0, 29.0]], "adsorbate": ["Mo -1.08 -0.55 1.39", "O -0.93 -2.26 1.10", "O -0.38 -0.28 2.89", "Cl -3.49 -0.76 1.40", "Cl -1.82 2.01 1.24"], "nearest_atoms_of_the_slab": ["O 0.00 0.00 0.00", "Y -0.03 -2.25 -1.11", "Y -1.82 1.07 -1.36", "O -2.11 -1.17 -1.49", "Y -4.15 -2.24 -1.22", "O -3.63 2.16 -1.59", "O 1.91 -3.10 -0.58", "O -0.46 -4.24 -1.74", "O -0.21 2.46 -1.84", "O -5.85 -0.74 -1.45", "Y 0.19 4.53 -0.89"]}}, "orbital_levels_from_the_vacuum_eV": {"about": "A thin slab's edges differ from a thick crystal's, and may be those of either face. An empty level within 1.2 eV of the vacuum is left out.", "r²SCAN+rVV10": {"clean_slab_over_the_whole_zone": {"highest_filled": -5.7, "lowest_empty": -2.19}, "free_adsorbate": {"highest_filled": -8.68, "lowest_empty": -4.51}, "with_the_adsorbate_on_the_mesh": {"highest_filled": -6.39, "lowest_empty": -4.52, "shares_of_those_on_the_adsorbate": [0.0, 0.87]}}, "HSE06": {"clean_slab_over_the_whole_zone": {"highest_filled": -6.37, "lowest_empty": -1.99}, "free_adsorbate": {"highest_filled": -9.54, "lowest_empty": -4.26}, "with_the_adsorbate_on_the_mesh": {"highest_filled": -7.07, "lowest_empty": -4.15, "shares_of_those_on_the_adsorbate": [0.0, 0.88]}}}, "notes_on_the_results": {"doubts": ["It counts as whole, but has 1 Mo–Cl bond stretched by over 18%, and so has gone part of the way to a reaction."]}, "runs_below": "They are those on the slab with its adsorbate, and any that ran out of memory. The references' had like inputs, and are left out with their warnings. The first steps were stopped after six on purpose, which the DFT code can call a failure.", "run_times": ["relaxations with a learned potential, and not DFT (125 atoms): 33 s on one shared H100.", "search for poses with the learned potential PET-MAD-S 1.6.0 and D3 (125 atoms): 1,765 s on 16 vCPUs (AMD EPYC).", "r²SCAN+rVV10 first steps from several poses in the DFT code, 4 runs (125 atoms): 341 to 698 s each on 8 vCPUs (AMD EPYC).", "r²SCAN+rVV10 relaxation, 4 runs (125 atoms): 112 to 194 s each on 8 vCPUs (AMD EPYC).", "r²SCAN+rVV10 forces at displaced structures, for vibrations, in the DFT code (125 atoms): 2,936 s on 8 vCPUs (AMD EPYC).", "r²SCAN+rVV10 single point, 3 runs (125 atoms): 223 to 356 s each on 16 vCPUs (AMD EPYC, Intel Xeon).", "rev-vdW-DF2 and RPBE single points, 2 runs (125 atoms): 84 to 88 s each on 8 vCPUs (AMD EPYC).", "HSE06 single point (125 atoms): 21 s on one H200.", "ωB97M-V single point, 2 runs (125 atoms): 39 to 46 s each on one H200.", "HSE06 single point (125 atoms): 23 s on one H100."]}